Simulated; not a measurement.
{"formula": "C13H13F3N2O4S", "space_group": "P-1", "property": "band gap", "method": {"name": "HSE06, without phonons or spin–orbit coupling, but for the values that name the coupling", "program": "dft", "known_error": ""}, "notes": ["Coordinates of k are in the reciprocal axes of the conventional cell."], "structure": {"cell": {"a": 6.142, "b": 8.673, "c": 13.71, "alpha": 79.62, "beta": 89.44, "gamma": 74.73}, "sites": [["C", "2i", 0.0425, 0.1972, 0.103], ["C", "2i", 0.0389, 0.7158, 0.2795], ["C", "2i", 0.0913, 0.3083, 0.569], ["C", "2i", 0.0974, 0.7705, 0.0937], ["C", "2i", 0.1306, 0.1628, 0.9353], ["C", "2i", 0.163, 0.4638, 0.7889], ["C", "2i", 0.1949, 0.8489, 0.4018], ["C", "2i", 0.1994, 0.1458, 0.0337], ["C", "2i", 0.1803, 0.7572, 0.1961], ["C", "2i", 0.1851, 0.7366, 0.9258], ["C", "2i", 0.1914, 0.3918, 0.622], ["C", "2i", 0.2551, 0.7218, 0.0235], ["C", "2i", 0.4016, 0.8811, 0.6712], ["H", "2i", 0.0185, 0.4958, 0.8344], ["H", "2i", 0.0979, 0.1864, 0.1793], ["H", "2i", 0.1253, 0.8888, 0.469], ["H", "2i", 0.1119, 0.2885, 0.4935], ["H", "2i", 0.1978, 0.5734, 0.7482], ["H", "2i", 0.1955, 0.9534, 0.3449], ["H", "2i", 0.2529, 0.1226, 0.8813], ["H", "2i", 0.3118, 0.3896, 0.8332], ["H", "2i", 0.309, 0.6965, 0.8725], ["H", "2i", 0.3102, 0.4632, 0.6015], ["H", "2i", 0.3659, 0.7714, 0.4179], ["H", "2i", 0.3754, 0.0921, 0.057], ["H", "2i", 0.4313, 0.6702, 0.0468], ["O", "2i", 0.1766, 0.2542, 0.3471], ["O", "2i", 0.3616, 0.781, 0.2152], ["O", "2i", 0.3824, 0.3961, 0.2234], ["O", "2i", 0.4509, 0.3842, 0.401], ["N", "2i", 0.0511, 0.7558, 0.3698], ["N", "2i", 0.1096, 0.3758, 0.715], ["S", "2i", 0.3771, 0.311, 0.3244], ["F", "2i", 0.1979, 0.8542, 0.6869], ["F", "2i", 0.3904, 0.9777, 0.5822], ["F", "2i", 0.443, 0.9627, 0.7401]], "relaxed_in": "r²SCAN+rVV10", "starting_structure": "a measured one from the Crystallography Open Database"}, "values": {"band_gap_eV": 3.72, "gap_type": "direct", "valence_top_at": "zone-boundary point k = (0.5, 0, 0)", "conduction_bottom_at": "zone-boundary point k = (0.5, 0, 0)", "least_direct_gap_eV": 3.72, "band_gap_with_spin_orbit_eV": 3.72}, "ground_state": {"method": "r²SCAN+rVV10", "program": "dft", "energy_above_hull_meV_per_atom": 283, "band_gap_eV": 2.96, "magnetic_order": "none"}, "notes_on_the_results": {"notes": ["The valence bands are as high at the zone-boundary point k = (0.5, 0, −0.5), to within 0.01 eV.", "Spin–orbit coupling doesn't change the gap in r²SCAN on this structure, and so is taken not to change HSE06's.", "The remaining notes are on the crystal's structure and ground state.", "Its volume ends 8% smaller than in the measured structure from which it began. The calculation leaves out thermal and zero-point expansion."]}, "run_times": {"this_property": ["HSE06 single point with band energies (72 atoms, 18 k-points, bands at 6 k-points): 73 s on 32 vCPUs (Intel Xeon).", "r²SCAN single point, 2 runs (72 atoms): 7 s (18 k-points) and 17 s (64 k-points) on 16 vCPUs (AMD EPYC).", "r²SCAN single point with band energies, 2 runs (72 atoms, 18 k-points): 34 s (bands at 66 k-points) and 41 s (bands at 45 k-points) on 16 vCPUs (Intel Xeon).", "r²SCAN+SOC single point with band energies (72 atoms, 18 k-points, with a search for the band edges over many further k-points): 33 s on 16 vCPUs (AMD EPYC).", "Together these used 74 vCPU-minutes.", "Of these, the runs added for a study of the band edges with spin–orbit coupling (methods run: r²SCAN, r²SCAN+SOC) used 35 vCPU-minutes.", "A calculation may also rest on runs that weren't added for it."]}}